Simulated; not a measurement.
{"formula": "K2ZrGe2O7", "space_group": "C2/c", "property": "point defect", "of": {"defect": "Nb on Zr's site"}, "method": {"name": "DD-RSH-CAM supercell at one k-point, with the atoms held where r²SCAN left them after a search in PBEsol, and corrected for its size", "program": "VASP 6.6.1, with our DFT code for the band gap and the permittivities, and pydefect 0.10.1 for the correction", "known_error": "Seventeen donors' levels were 0.19 eV from measured ones on average, but the six deeper than 0.1 eV were 0.4 off and the worst 1.7."}, "notes": ["Charges from +1 to −3 were calculated, in a supercell of 72 atoms whose images lie 9.7 Å apart. There, at one mean-value k-point, away from Γ, VASP relaxed 22 defect structures with PBEsol, and then, with r²SCAN, the best at each charge that the defect held. A relaxation stops, often at its first step in the second functional, once it is predicted to gain under 4 meV more in the first or 8 meV in the second, and that gain is counted. One that runs out of steps may have up to 50 meV left. The size correction (after Kumagai and Oba) uses a static permittivity of 10.4 to 13.9 by axis.", "VASP then ran DD-RSH-CAM on five of the defect's structures and on the perfect cell, with the atoms held. Those are the states that were stable in r²SCAN or might become so, with any other spin that lay lowest in PBEsol but that neither of the two could hold, and the hybrid hasn't tested any other charge. The valence-band top is the perfect cell's highest level, moved by r²SCAN's step from its k-point to the true top, and the gap of 8.0 eV is DD-RSH-CAM's by our DFT code. DD-RSH-CAM's share of exact exchange falls from 100% at short range to 31% at long range, which is the inverse of the crystal's electronic permittivity, and is half way between at 0.3 Å. Where a band edge is made of d levels whose shell isn't full, DD-RSH-CAM's gap can be far too wide: by 1 to 3 eV in the monoxides from MnO to NiO (Liu et al., 2020, J. Phys.: Condens. Matter 32, 015502). In our tests it is 0.7 eV too wide in TiO₂, whose shell is empty, and in LiCoO₂, whose cobalt has no moment, it is 6.5 eV where HSE06 gives 4.2.", "Each charge's spin was chosen at a k-point that splits degenerate levels, and in PBEsol unless another came close there, so a higher one may be the true one. Only the nearest neighbours are listed, so longer bonds may be left out.", "The remaining notes are on the crystal's structure and ground state.", "The gap in r²SCAN is typically 20 to 30% too narrow, by our tests."], "caution": "Some of these results are doubtful; see the notes after them.", "values": {"host_band_gap_eV": 7.96, "stable_charges": [1, 0, -3], "transition_levels": [{"charges": "+1/0", "above_valence_band_eV": 5.14, "below_conduction_band_eV": 2.81}, {"charges": "0/-3", "above_valence_band_eV": 7.1, "below_conduction_band_eV": 0.85}]}, "structure": {"cell": {"a": 9.992, "b": 5.56, "c": 12.964, "beta": 105.21}, "sites": [["K", "8f", 0.1502, 0.2088, 0.6795], ["Zr", "4c", 0.25, 0.25, 0], ["Ge", "8f", 0.0363, 0.2811, 0.3781], ["O", "4e", 0, 0.1391, 0.25], ["O", "8f", 0.1221, 0.4488, 0.8716], ["O", "8f", 0.1268, 0.3404, 0.1022], ["O", "8f", 0.1319, 0.0599, 0.4587]], "relaxed_in": "r²SCAN", "starting_structure": "a measured one from the Crystallography Open Database"}, "ground_state": {"method": "r²SCAN", "program": "our DFT code", "energy_above_hull_meV_per_atom": 0, "magnetic_order": "none"}, "notes_on_the_results": {"notes": ["As the Fermi level rises through the gap, the defect's charge goes from +1 to 0, then −3. (+1/0) lies 5.14 eV above the valence-band top and 2.81 eV below the conduction-band bottom. (0/−3) lies 7.10 eV above the valence-band top and 0.85 eV below the conduction-band bottom. It takes more than one electron at once (negative U), and there the charge −1 lies 0.59 eV higher and −2 lies 0.77 eV higher.", "Counting from the valence-band top, the study from r²SCAN's energies, in HSE06's gap of 5.9 eV, has (+1/0) at 4.17 eV; (0/−1) at 4.84 eV; (−1/−3) at 5.04 eV. That puts (+1/0) 1.77 eV, (0/−1) 1.10 eV and (−1/−3) 0.90 eV below HSE06's conduction-band bottom.", "At a charge of +1, it has 6 O at 1.99 to 2.04 Å, where Zr had 6 O at 2.08 to 2.12 Å. At a charge of 0, with one unpaired electron and 93% of the atoms' spin on one Nb, it has 6 O at 2.07 to 2.09 Å, where Zr had 6 O at 2.08 to 2.12 Å. At a charge of −3, it has 6 O at 1.78 to 2.21 Å, where Zr had 6 O at 2.08 to 2.12 Å, and lies 0.3 Å off the site, and one O atom has moved 2.3 Å off its site.", "At a charge of −3, DD-RSH-CAM leaves a force of 2.1 eV/Å, net of any in the perfect cell, on an atom, so that state might gain up to some tenths of an eV by relaxing.", "At a charge of +1 and −3 at least one starting structure didn't settle, or rearranged the whole cell, and is left out. Where Nb has a partly filled d or f shell, its levels are less sure, since its structures and spins come from semilocal functionals, and a hybrid too can misplace such a shell."]}, "run_times": {"this_property": ["Our DFT code, r²SCAN DFPT permittivity and Born charges with their ground state (24 atoms, 32 k-points, further k-points of its own for the field's response): 30 s on 16 vCPUs (Intel Xeon).", "Our DFT code, RPA@r²SCAN dielectric matrix at one q-point with its ground state (24 atoms, 3 k-points, 1,449 empty bands, 150 eV screening cutoff): 48 s on 16 vCPUs (Intel Xeon).", "Our DFT code, DD-RSH-CAM single point (24 atoms, 15 k-points): 63 s on 16 vCPUs (Intel Xeon).", "Our DFT code, DD-RSH-CAM's screened stand-in single point with band energies (24 atoms, 15 k-points, bands at 2 k-points): 93 s on 16 vCPUs (Intel Xeon).", "Our DFT code, r²SCAN single point (24 atoms, 32 k-points): 12 s on 4 vCPUs (AMD EPYC).", "Our DFT code, HSE06 single point with band energies (24 atoms, 15 k-points, bands at 2 k-points): 73 s on 16 vCPUs (Intel Xeon).", "Our DFT code, r²SCAN single point with band energies (24 atoms, 54 k-points, bands at 4 k-points): 30 s on 4 vCPUs (Intel Xeon).", "Our DFT code, r²SCAN DFPT Γ-point phonons, permittivity and Born charges with their ground state (24 atoms, 32 k-points, further k-points of its own for the field's response): 41 s on 16 vCPUs (AMD EPYC).", "pydefect, finite-size charge corrections, 28 runs: 2 to 4 s each on 4 vCPUs, summing to 72 s.", "Its runs, timed or not, include those on the perfect crystal, and the semilocal search for the defect's structures."]}}